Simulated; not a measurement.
{"formula": "BaSnO3", "space_group": "Pm-3m", "property": "sound speeds, the Debye temperature, and rough estimates of the thermal conductivity", "method": {"name": "Christoffel's equation for sound, starting from the crystal as relaxed in BEEF-vdW", "program": "VASP 6.6.1", "run_in": "BEEF-vdW", "by_quantity": ["Debye temperature, longitudinal speed of sound, transverse speed of sound: BEEF-vdW, from the elastic constants"], "in_general": "The elastic constants, from strained cells in the ground state's own method, give the speeds and the Debye temperature. Cahill's model gives the conductivity of a glass, and Slack's formula a rough one for the crystal, with no scattering calculated and the anharmonicity guessed from Poisson's ratio. In our test on 51 measured crystals, with r²SCAN's elastic constants, Slack's was typically off by a factor of 2.6, either way. The ground state's own program gives the stresses. Our own scripts fit the elastic constants to them, and apply the published formulas."}, "values": {"longitudinal_sound_speed_of_a_polycrystal_in_km/s": 6.02, "shear_sound_speed_of_a_polycrystal_in_km/s": 3.61, "Debye_mean_of_the_sound_speeds_in_km/s": 3.99, "highest_sound_speed_in_any_direction_in_km/s": 6.07, "lowest_sound_speed_in_any_direction_in_km/s": 3.53, "acoustic_impedance_of_a_polycrystal_in_MRayl": 41.4, "Debye_temperature_from_the_elastic_constants_in_K": 485, "least_lattice_thermal_conductivity_at_300_K_by_Cahill's_model_in_W/(m_K)": 1.06, "lattice_thermal_conductivity_at_300_K_by_Slack's_formula_in_W/(m_K)": 33.7}, "structure": {"cell": {"a": 4.188}, "sites": [["Ba", "1a", 0, 0, 0], ["Sn", "1b", 0.5, 0.5, 0.5], ["O", "3c", 0, 0.5, 0.5]], "relaxed_in": "BEEF-vdW", "starting_structure": "a measured one from the Crystallography Open Database"}, "notes_on_the_results": {"notes": ["Sound, from the elastic constants by VASP's BEEF-vdW: in a polycrystal 6.02 km/s lengthwise and 3.61 in shear, from a bulk modulus of 130 GPa, a shear modulus of 89.4 GPa and a density of 6.87 g/cm³. Its acoustic impedance is 41.4 MRayl.", "The three waves' speeds in km/s are 5.96, 3.66 and 3.66 along a. Over all directions they range from 3.53 to 6.07.", "Debye temperature: 485 K, from a mean speed of 3.99 km/s, which is over the single crystal's directions and weights the slowest waves most.", "Cahill's model gives 1.06 W/(m K) at 300 K for the conductivity that its lattice would have as a glass, which is roughly the least that it could have.", "Slack's formula gives 34 W/(m K) at 300 K, for 5 atoms in the primitive cell and a Grüneisen parameter of 1.37, which is only guessed from Poisson's ratio, 0.22. No scattering of phonons was calculated."]}, "run_times": {"this_calculation": ["The learned potential PET-OMat, finite-difference Hessian to precondition DFT's relaxation, 2 runs (5 atoms): 1 s each on 4 vCPUs (AMD EPYC).", "VASP, BEEF-vdW relaxation in a fixed cell for the elastic constants, 2 runs (5 atoms, 16×16×16 k-mesh, 1 step): 3.2 to 3.3 min each on 16 vCPUs (AMD EPYC).", "Together these used 1.8 vCPU-hours."]}}